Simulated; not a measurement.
{"material": "amorphous SiO₂/largely crystalline HfO₂ with an oxide layer of 75% Ba and 25% Ge", "family": "dipole layers between amorphous silica and largely crystalline hafnia", "design": {"dopant": "Ba", "codopant": "Ge", "share": 25}, "added_cations_1e14_per_cm2": {"Ba": 5.44, "Ge": 1.81}, "method": "Learned potentials made this structure. NEP89 quenched the two films, and PET-MAD relaxed them, and then, with every mass set to 25 u, melted the middle of the stack at 5000 K, held it at 3200 K for 4.5 ps, cooled it to 1400 K in 9 ps and then to 100 K, and relaxed it. r²SCAN at 500 eV (PAW, Γ point, dipole correction) then relaxed it for up to 12 steps, towards 0.12 eV/Å. Atoms tagged 0 stayed where the potentials put them, and those tagged 2 moved as one body. The undoped stacks' and crystalline oxides' values were calculated beforehand in the DFT code, with the same PAW files. A threshold shift is the vacuum step of a blank, which is the same stack with a layer of HfO₂, less this stack's.", "check_against_measurements": "This method missed its check: for six elements, differences between mean shifts were 0.32 V off, where 0.25 was allowed and predicting no change gives 0.44. That supports a large change's direction, and not its size. The other quantities are unchecked. No measured shift was compared for Ba. No measured shift was compared for Ge.", "limits": "There is no silicon channel, gate metal or fixed charge, and the layer was put at the interface by hand. The potentials have no explicit long-range electrostatics. PET-MAD's energies favour large dipoles more than r²SCAN's do, so it probably exaggerates differences between layers. The slab's free faces can set its gap. The melt's height is fixed by an assumed volume for each oxide, which the added thickness mostly repeats.", "note": "This is one small glass. Its step scatters from glass to glass by 0.6 to 1.2 V, depending on the layer, so only the mean of many is a prediction. A state's shares are as the DFT code divides it among the atoms, and another division would give other shares.", "zero_of_the_shifts": "The blank only adds HfO₂ to HfO₂, which should shift nothing, yet its vacuum step lies 0.26 ± 0.05 V from that of the stack with no layer, for an unknown cause. So the zero of these shifts is unsure by about that much, and those from the blank were mostly more negative than the measured ones.", "threshold_shift_of_all_cells_V": {"mean": -1.152, "standard_error": 0.093, "cells": 126, "mean_from_the_stack_with_no_layer": -0.889}, "r2SCAN": {"vacuum_step_hafnia_less_silica_eV": 0.519, "slab_gap_eV": 3.78, "highest_filled_state_shares": {"O": 0.95, "Si": 0.0, "Hf": 0.05, "Ba": 0.0, "Ge": 0.0}, "lowest_empty_state_shares": {"O": 0.69, "Si": 0.25, "Hf": 0.01, "Ba": 0.04, "Ge": 0.02}, "threshold_shift_V": -1.066, "largest_force_left_eV_per_angstrom": 0.072, "dopants": {"Ba": {"effective_coordination_number": 5.85, "oxygen_bond_angstrom": 2.759, "share_of_its_oxygens_on_Si": 0.49, "share_of_its_oxygens_on_Hf": 0.63}, "Ge": {"effective_coordination_number": 3.97, "oxygen_bond_angstrom": 1.767, "share_of_its_oxygens_on_Si": 0.0, "share_of_its_oxygens_on_Hf": 0.86}}, "Si_O_Si_bridges": 42, "oxygens_on_one_Si": 13, "O_O_bonds": 0}, "structure_from_the_learned_potentials": {"cell_angstrom": [10.5, 10.5, 30.0], "elements": "O O Si Si O O O O O Si O O O Si Si Si O O Si O Si O O Si O Si O Si O O O O O O O Si Si O Si O Si Si Si O O O Si Si O Si O O O O Si O O Si O O O O O O Si O O O O O Si O Hf O O O O Hf Hf Hf O O O O O Hf O Hf O Hf O O O O Hf Hf O O Hf O O O Hf Hf Hf O O O O Hf O O Hf O O Hf Hf O O O O O O O O Hf O Hf O O O O Hf O O O Hf Hf O Hf O O Hf O Ba O Ba O O Ba O Ge O O O O Ba O Ge O Ba Ba", "tags": "010111000101001111101011001110110110000000100001010000011011101101010011221212221111212121112222121211121222112221121122122111121112122122211212111111111111111111", "positions_angstrom": [[4.548, 9.423, 6.516], [9.807, 3.324, 9.723], [1.286, 8.733, 9.125], [2.378, 2.135, 9.472], [3.178, 1.523, 13.788], [2.727, 1.48, 10.915], [8.358, 1.677, 8.686], [8.595, 7.397, 7.98], [8.01, 4.345, 7.792], [4.693, 5.531, 10.311], [7.079, 8.586, 6.027], [7.402, 9.184, 13.112], [4.397, 6.359, 8.903], [4.321, 5.8, 7.407], [1.29, 8.935, 12.092], [2.254, 1.087, 12.472], [7.275, 10.27, 15.481], [7.388, 3.872, 10.406], [0.534, 4.403, 9.757], [0.946, 1.65, 8.668], [9.604, 6.58, 8.97], [2.76, 8.645, 8.438], [6.225, 1.527, 10.087], [4.213, 0.592, 14.678], [8.089, 6.135, 5.8], [7.242, 4.876, 6.447], [10.048, 10.284, 16.849], [6.035, 3.02, 10.798], [2.444, 9.954, 12.647], [6.336, 0.711, 5.544], [1.238, 9.488, 10.523], [3.509, 5.762, 11.385], [6.229, 2.314, 7.584], [8.072, 5.1, 12.615], [1.899, 5.175, 13.502], [0.662, 1.818, 7.058], [0.393, 9.435, 6.451], [3.767, 2.085, 8.518], [6.037, 2.273, 5.986], [2.039, 2.406, 6.482], [8.977, 3.139, 8.255], [6.831, 1.205, 8.584], [7.056, 0.051, 13.895], [0.237, 0.528, 6.152], [6.647, 10.227, 7.963], [4.456, 2.57, 5.845], [3.451, 2.866, 7.101], [5.356, 2.633, 16.976], [1.895, 8.942, 6.009], [2.0, 5.822, 12.072], [9.952, 2.892, 6.973], [6.951, 3.549, 5.475], [3.434, 4.455, 7.383], [9.718, 8.455, 5.857], [8.378, 7.651, 6.392], [4.86, 3.926, 10.087], [1.983, 3.708, 9.588], [3.227, 8.516, 6.864], [5.932, 3.09, 12.391], [0.785, 5.278, 11.098], [0.816, 1.701, 12.72], [3.613, 6.975, 6.536], [4.475, 1.454, 16.047], [6.099, 6.085, 10.993], [6.135, 9.835, 6.466], [10.416, 5.241, 8.468], [0.512, 7.299, 9.302], [8.684, 6.236, 10.267], [0.296, 9.447, 8.064], [5.799, 5.492, 6.841], [7.601, 5.343, 11.096], [10.353, 9.072, 12.708], [1.42, 0.178, 22.996], [5.255, 8.932, 22.516], [2.034, 7.246, 20.81], [0.052, 0.182, 24.468], [6.518, 3.489, 18.08], [9.257, 1.928, 24.096], [1.419, 7.178, 22.994], [9.257, 8.926, 24.098], [1.54, 8.201, 16.223], [8.007, 5.224, 19.816], [1.686, 0.183, 20.886], [3.885, 9.699, 15.465], [5.3, 7.181, 24.474], [5.811, 5.395, 16.609], [8.112, 0.178, 24.524], [2.009, 5.651, 19.625], [2.532, 1.928, 22.712], [9.768, 4.165, 19.882], [3.439, 8.313, 18.185], [5.075, 1.578, 18.3], [0.052, 7.181, 24.469], [8.111, 3.678, 24.523], [4.004, 8.927, 24.1], [6.668, 7.178, 23.001], [6.078, 9.462, 17.898], [0.004, 5.434, 22.511], [8.477, 6.665, 18.366], [7.78, 1.928, 22.712], [6.187, 3.506, 20.812], [8.113, 8.624, 19.168], [5.877, 5.407, 20.148], [1.419, 3.678, 22.995], [6.169, 9.004, 19.901], [8.111, 7.177, 24.525], [5.3, 0.18, 24.473], [7.781, 5.429, 22.711], [7.974, 1.28, 17.956], [8.078, 9.762, 17.179], [7.782, 8.927, 22.712], [5.3, 3.68, 24.475], [4.004, 5.428, 24.101], [10.335, 6.024, 19.116], [3.917, 5.058, 19.804], [4.005, 1.927, 24.101], [7.236, 3.602, 13.915], [1.269, 3.973, 20.53], [0.005, 8.932, 22.512], [5.254, 5.433, 22.517], [4.286, 9.934, 19.782], [0.052, 3.679, 24.467], [2.859, 3.679, 24.523], [6.29, 7.245, 20.885], [9.995, 3.486, 18.034], [6.968, 2.043, 19.619], [8.743, 2.499, 20.265], [6.669, 0.177, 23.001], [0.794, 8.888, 18.943], [2.277, 0.242, 17.711], [6.196, 6.448, 18.352], [2.86, 0.178, 24.523], [4.248, 10.256, 17.509], [0.004, 1.933, 22.51], [2.533, 8.928, 22.708], [6.833, 0.238, 20.683], [9.256, 5.428, 24.097], [6.668, 3.678, 23.001], [5.253, 1.933, 22.517], [8.385, 3.232, 16.922], [8.582, 7.863, 16.69], [2.859, 7.178, 24.522], [2.46, 9.069, 20.079], [2.532, 5.428, 22.71], [3.464, 2.245, 20.315], [7.767, 1.438, 13.428], [9.285, 0.717, 11.487], [7.997, 5.238, 16.922], [6.347, 5.339, 14.671], [9.651, 10.484, 20.398], [8.993, 3.448, 15.019], [2.882, 7.216, 16.916], [4.31, 6.763, 15.988], [5.417, 0.253, 13.673], [1.928, 7.461, 12.204], [4.416, 3.955, 16.818], [9.068, 7.365, 14.167], [6.535, 2.83, 15.764], [1.021, 9.534, 17.32], [2.182, 5.812, 17.642], [1.205, 3.326, 14.953], [4.874, 7.711, 13.616]]}, "structure_after_r2SCAN": {"cell_angstrom": [10.5, 10.5, 30.0], "elements": "O O Si Si O O O O O Si O O O Si Si Si O O Si O Si O O Si O Si O Si O O O O O O O Si Si O Si O Si Si Si O O O Si Si O Si O O O O Si O O Si O O O O O O Si O O O O O Si O Hf O O O O Hf Hf Hf O O O O O Hf O Hf O Hf O O O O Hf Hf O O Hf O O O Hf Hf Hf O O O O Hf O O Hf O O Hf Hf O O O O O O O O Hf O Hf O O O O Hf O O O Hf Hf O Hf O O Hf O Ba O Ba O O Ba O Ge O O O O Ba O Ge O Ba Ba", "tags": "010111000101001111101011001110110110000000100001010000011011101101010011221212221111212121112222121211121222112221121122122111121112122122211212111111111111111111", "positions_angstrom": [[4.548, 9.423, 6.516], [9.805, 3.344, 9.705], [1.286, 8.733, 9.125], [2.366, 2.15, 9.451], [3.029, 1.72, 13.615], [2.689, 1.482, 10.868], [8.358, 1.677, 8.686], [8.595, 7.397, 7.98], [8.01, 4.345, 7.792], [4.674, 5.533, 10.297], [7.079, 8.586, 6.027], [7.346, 9.478, 12.794], [4.397, 6.359, 8.903], [4.321, 5.8, 7.407], [1.236, 8.955, 12.075], [2.097, 1.164, 12.387], [6.98, 10.529, 15.182], [7.365, 3.886, 10.353], [0.534, 4.419, 9.744], [0.946, 1.65, 8.668], [9.616, 6.58, 8.952], [2.76, 8.645, 8.438], [6.198, 1.546, 10.066], [4.126, 0.787, 14.395], [8.089, 6.135, 5.8], [7.242, 4.876, 6.447], [9.756, 10.668, 16.455], [5.993, 3.058, 10.739], [2.308, 10.04, 12.655], [6.336, 0.711, 5.544], [1.242, 9.505, 10.502], [3.488, 5.774, 11.355], [6.229, 2.314, 7.584], [8.079, 5.186, 12.52], [1.869, 5.218, 13.481], [0.662, 1.818, 7.058], [0.393, 9.435, 6.451], [3.767, 2.085, 8.518], [6.037, 2.273, 5.986], [2.039, 2.406, 6.482], [8.977, 3.139, 8.255], [6.831, 1.205, 8.584], [6.898, 0.297, 13.595], [0.237, 0.528, 6.152], [6.647, 10.227, 7.963], [4.456, 2.57, 5.845], [3.451, 2.866, 7.101], [5.127, 2.934, 16.669], [1.895, 8.942, 6.009], [1.986, 5.858, 12.06], [9.952, 2.892, 6.973], [6.951, 3.549, 5.475], [3.434, 4.455, 7.383], [9.718, 8.455, 5.857], [8.378, 7.651, 6.392], [4.845, 3.951, 9.976], [1.977, 3.722, 9.553], [3.227, 8.516, 6.864], [5.785, 3.249, 12.301], [0.784, 5.309, 11.067], [0.652, 1.757, 12.565], [3.613, 6.975, 6.536], [4.413, 1.666, 15.736], [6.085, 6.108, 10.928], [6.135, 9.835, 6.466], [10.429, 5.25, 8.438], [0.512, 7.299, 9.302], [8.672, 6.249, 10.214], [0.296, 9.447, 8.064], [5.799, 5.492, 6.841], [7.575, 5.368, 11.019], [10.265, 9.026, 12.605], [1.0, 0.586, 22.602], [4.834, 9.34, 22.123], [1.673, 7.615, 20.423], [-0.369, 0.59, 24.075], [6.201, 3.889, 17.757], [8.836, 2.336, 23.702], [0.999, 7.586, 22.601], [8.836, 9.334, 23.705], [1.272, 8.571, 15.823], [7.663, 5.628, 19.525], [1.336, 0.591, 20.489], [3.793, 9.906, 15.177], [4.88, 7.589, 24.081], [5.55, 5.674, 16.289], [7.691, 0.586, 24.13], [1.661, 6.03, 19.245], [2.111, 2.336, 22.318], [9.428, 4.607, 19.706], [3.11, 8.672, 17.833], [4.781, 1.943, 18.009], [-0.368, 7.589, 24.075], [7.691, 4.087, 24.129], [3.584, 9.335, 23.706], [6.248, 7.586, 22.607], [5.8, 9.819, 17.586], [-0.416, 5.842, 22.118], [8.171, 7.039, 18.078], [7.359, 2.336, 22.319], [5.79, 3.912, 20.45], [7.805, 9.016, 18.871], [5.511, 5.802, 19.771], [0.999, 4.086, 22.601], [5.855, 9.402, 19.579], [7.691, 7.585, 24.132], [4.88, 0.588, 24.08], [7.36, 5.837, 22.318], [7.689, 1.635, 17.698], [7.806, 10.122, 16.887], [7.362, 9.336, 22.319], [4.88, 4.088, 24.081], [3.583, 5.836, 23.707], [10.011, 6.407, 18.82], [3.573, 5.435, 19.361], [3.584, 2.335, 23.708], [7.154, 3.769, 13.764], [0.953, 4.378, 20.241], [-0.415, 9.341, 22.118], [4.833, 5.841, 22.124], [3.943, 10.305, 19.417], [-0.369, 4.088, 24.073], [2.439, 4.087, 24.129], [5.898, 7.636, 20.504], [9.795, 3.853, 17.872], [6.602, 2.442, 19.331], [8.367, 2.95, 19.943], [6.249, 0.585, 22.608], [0.526, 9.336, 18.54], [1.994, 0.674, 17.144], [5.899, 6.798, 17.977], [2.439, 0.586, 24.13], [3.978, 10.582, 17.201], [-0.416, 2.341, 22.116], [2.113, 9.337, 22.315], [6.476, 0.647, 20.347], [8.836, 5.836, 23.703], [6.248, 4.087, 22.607], [4.833, 2.342, 22.123], [8.204, 3.584, 16.756], [8.312, 8.232, 16.416], [2.438, 7.586, 24.128], [2.128, 9.45, 19.766], [2.111, 5.837, 22.317], [3.083, 2.642, 19.946], [7.663, 1.676, 13.198], [9.204, 0.662, 11.401], [7.787, 5.584, 16.643], [6.205, 5.63, 14.402], [9.325, 10.949, 19.988], [8.888, 3.644, 14.898], [2.589, 7.565, 16.548], [4.035, 7.037, 15.682], [5.266, 0.473, 13.303], [1.951, 7.51, 12.16], [4.136, 4.195, 16.374], [8.839, 7.463, 14.06], [6.373, 3.104, 15.526], [0.751, 9.928, 16.896], [1.814, 6.18, 17.246], [1.181, 3.424, 15.022], [4.749, 7.966, 13.375]]}, "run_times": ["melt and quench of 2 cells with the learned potential PET-MAD, 64 runs (162 atoms): 2,371 to 5,927 s each on 4 vCPUs (AMD EPYC, Intel Xeon).", "r²SCAN relaxation, 126 runs (162 atoms): 121 to 983 s each on 16 vCPUs (AMD EPYC, Intel Xeon).", "HSE06 single point, 4 runs (162 atoms): 377 to 1,024 s each on 16 vCPUs (AMD EPYC, Intel Xeon).", "r²SCAN relaxation (162 atoms): 635 s on 16 vCPUs (AMD EPYC)."]}